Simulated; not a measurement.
{"formula": "Mn2CoAl", "space_group": "F-43m", "property": "shifts of the vibrations at Γ with pressure", "method": {"name": "harmonic modes at Γ, from force constants by displacements in r²SCAN, in cells with 2% less and more volume, with the shape and atoms relaxed, in the same magnetic order", "program": "The DFT code, with our own scripts for the modes and their slopes", "known_error": "In our only test on a metal, Sb, the slope was nearly twice the measured one, while in 14 insulators without moments, half of 62 measured slopes, all under 10 cm⁻¹ per GPa, were met within 0.4."}, "notes": ["A Grüneisen parameter is −d ln ν/d ln V, and a slope is that times the frequency over the bulk modulus, both at zero pressure and 0 K.", "In our tests, two codes' Grüneisen parameters differed by up to 0.15 for lines above 170 cm⁻¹, and mostly by up to 0.4 for those from 90 to 150, and none under 90 was compared.", "The k-points can move a metal's low modes far: in our tests a denser mesh raised one by half in one metal, and made a large imaginary one real in another.", "The remaining notes are on the crystal's structure and ground state.", "A real form can lie above another if it is made at high pressure or temperature. DFT can also misrank two forms, as r²SCAN puts rutile above anatase, and hcp Co above bcc.", "r²SCAN puts the magnetic metals Cr, Fe and Co too low in energy beside many of their compounds, so one that has been made can seem unstable, most of all where that element is among its competing phases.", "r²SCAN can give a metal moments that are too large, or that the real one lacks, and can choose the wrong order.", "r²SCAN's large moments on Mn made several metals' volumes over 5% too large in our tests."], "caution": "Some of these results are doubtful; see the notes after them.", "values": {"highest_mode_slope_cm-1_per_GPa": 4.5, "highest_mode_gruneisen_parameter": 1.34, "least_gruneisen_parameter_of_modes_from_50_cm-1": 1.34, "modes": [{"frequency_cm-1": 240, "symmetry": "T2", "allowed_in": "Raman and infrared", "gruneisen_parameter": 1.88, "slope_cm-1_per_GPa": 4.3, "kinetic_energy_and_motion": "Mn 59%, Co 35%"}, {"frequency_cm-1": 255, "symmetry": "T2", "allowed_in": "Raman and infrared", "gruneisen_parameter": 1.4, "slope_cm-1_per_GPa": 3.5, "kinetic_energy_and_motion": "Mn 64%, Co 31%"}, {"frequency_cm-1": 352, "symmetry": "T2", "allowed_in": "Raman and infrared", "gruneisen_parameter": 1.34, "slope_cm-1_per_GPa": 4.5, "kinetic_energy_and_motion": "Al 74%, Mn 21%"}], "bulk_modulus_GPa": 104}, "structure": {"cell": {"a": 5.837}, "sites": [["Mn", "4a", 0, 0, 0], ["Mn", "4c", 0.25, 0.25, 0.25], ["Co", "4b", 0.5, 0.5, 0.5], ["Al", "4d", 0.75, 0.75, 0.75]], "relaxed_in": "r²SCAN", "starting_structure": "a calculated one from the Materials Project"}, "ground_state": {"method": "r²SCAN", "program": "dft", "energy_above_hull_meV_per_atom": 29, "magnetic_order": "ferrimagnetic"}, "notes_on_the_results": {"notes": ["If it's really a metal, free electrons largely hide the infrared lines.", "A separate calculation of its harmonic spectrum, by frozen waves, found no imaginary mode at its own wavevectors.", "The remaining notes are on the crystal's structure and ground state.", "The crystal lies 29 meV per atom above another structure of this formula, one from our own calculations in space group Fm-3m."]}, "run_times": {"this_property": ["r²SCAN relaxation in a fixed cell, 3 runs (4 atoms, 16×16×16 k-mesh, spin-polarised, 1 step): 11 to 17 s each on 16 vCPUs (AMD EPYC), summing to 44 s.", "r²SCAN finite-difference Γ-point phonons with their ground state, 3 runs (4 atoms, 16×16×16 k-mesh, spin-polarised): 61 to 97 s each on 16 vCPUs (AMD EPYC), summing to 4.2 min.", "Together these used 80 vCPU-minutes."]}}